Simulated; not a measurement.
{"formula": "TlBa2MnCl8", "space_group": "P-1", "property": "orbital make-up of the electronic states", "method": {"name": "r²SCAN+U+rVV10 (U = 1.7 eV on Mn), with Löwdin's projections of the states", "program": "our DFT code", "known_error": "In our tests on eleven compounds of Cr to Ni, VASP's U, which acts on other orbitals than our DFT code's, gave the d states 1 to 9 points more of the valence edge, in one made the lowest empty state another band's, and moved the d states' centre up by up to 0.4 eV and the anion's p down by up to 0.6 in the five where those were compared, while another choice of orbitals often changes a share by 10 to 60% of itself."}, "notes": ["Our DFT code projects the states on free atoms' orbitals, made orthogonal by Löwdin's method, and our own script averages over energy, so counts and shares are approximate.", "A shell's centre is the mean energy of the middle 80% of its filled states, over all its element's atoms, and its marks are the means around their 10% and 90% points. Its count includes its share of the bonds, so a formally empty shell has one too.", "The U lowers the filled states of the shell that it acts on and raises the empty ones, so these figures depend on its size.", "The shares of the highest filled and the lowest empty state are means over any states that are degenerate with them. Those within 0.3 eV can differ, since a flatter band nearby can outweigh that state.", "The rest of the states lies in shells that aren't named, such as most elements' outer s, or in no orbital, as between the atoms. Most metals' empty p shells aren't projected on, so their neighbours' counts and shares take in part of that weight.", "The empty d shell of Ba is projected on for the shares, and not for the counts.", "The d shell of Ba is wide enough to take in part of the neighbours' states, so its weight in the filled states can be too high.", "These states are calculated without spin–orbit coupling, which would split Ba 5p and Tl 6p.", "The remaining notes are on the crystal's structure and ground state.", "In our tests on five chlorides and bromides, the gap in r²SCAN with a U was up to 1.5 eV too narrow.", "r²SCAN+U+rVV10 can choose the wrong magnetic order, or give one to a crystal that really has none."], "caution": "The crystal's structure or ground state is in some doubt; see the notes after the results.", "values": {"filled_shells": {"Tl 6s": {"electrons_per_atom": 2.0, "centre_eV": -3.1, "lower_mark_eV": -4.3, "upper_mark_eV": -0.3}, "Tl 6p": {"electrons_per_atom": 0.7, "centre_eV": null, "lower_mark_eV": null, "upper_mark_eV": -1.1}, "Ba 5p": {"electrons_per_atom": 6.0, "centre_eV": -11.1, "lower_mark_eV": -11.5, "upper_mark_eV": -10.8}, "Mn 3d": {"electrons_per_atom": 5.1, "centre_eV": -3.8, "lower_mark_eV": -4.8, "upper_mark_eV": -1.5}, "Cl 3p": {"electrons_per_atom": 5.6, "centre_eV": -1.83, "lower_mark_eV": -3.7, "upper_mark_eV": -0.6}}, "shares_within_0.3_eV_of_the_valence_band_top_percent": {"Cl 3p": 85, "Tl 6s": 7, "Mn 3d": 5, "Ba 5d": 2, "the rest": 2}, "shares_within_0.3_eV_of_the_conduction_band_bottom_percent": {"Cl 3p": 60, "Mn 3d": 37, "Ba 5d": 1, "the rest": 2}, "shares_of_the_highest_filled_state_percent": {"Cl 3p": 84, "Tl 6s": 11, "Mn 3d": 2, "Ba 5d": 2, "the rest": 2}, "shares_of_the_lowest_empty_state_percent": {"Cl 3p": 58, "Mn 3d": 37, "Tl 6p": 1, "the rest": 3}, "other_spins_edge_below_the_valence_band_top_eV": 0.02, "other_spins_edge_above_the_conduction_band_bottom_eV": 2.37, "top_and_bottom_have_opposite_spins": false}, "structure": {"cell": {"a": 6.828, "b": 5.867, "c": 8.72, "alpha": 73.76, "beta": 88.78, "gamma": 84.62}, "sites": [["Tl", "1a", 0, 0, 0], ["Ba", "2i", 0.479, 0.3255, 0.2868], ["Mn", "1b", 0, 0, 0.5], ["Cl", "2i", -0.0101, 0.3202, 0.2732], ["Cl", "2i", 0.2913, 0.7934, 0.3719], ["Cl", "2i", 0.2286, 0.1625, 0.6169], ["Cl", "2i", 0.6345, 0.7227, 0.0303]], "relaxed_in": "r²SCAN+U+rVV10 (U = 1.7 eV on Mn)", "starting_structure": "a calculated one from the Alexandria database"}, "ground_state": {"method": "r²SCAN+U+rVV10", "program": "our DFT code", "energy_above_hull_meV_per_atom": 84, "magnetic_order": "ferromagnetic", "kind_of_order_is_decided_in_this_method": false}, "notes_on_the_results": {"notes": ["Part of Tl 6p lies far down, among the s bands, which pull its lower mark down to −14.4 eV, and can pull its centre too, which comes out at −4.73 eV, so neither is given as a value.", "Energies are from the valence-band top, and states are counted down to −12 eV, or −17 for Tl 6s, Tl 6p, Ba 5p and Cl 3p. A shell may have gaps between its marks, so its centre is a mean and needn't be a level. Weight in a distant band can pull a mark far out, and the centre too.", "The highest energy at which Ba 5p holds most of the states is −10.81 eV, and the next band begins 1.10 eV above that.", "The remaining notes are on the crystal's structure and ground state.", "The crystal's relaxation moved far from the starting structure.", "The magnetic order is undecided, since the lowest states are too close to rank with confidence.", "The electrons with a U may settle in several states, and this is the lowest that a search found in this cell."]}, "run_times": {"this_property": ["Our DFT code, r²SCAN+U+rVV10 single point with density of states, 2 runs (12 atoms, 100 k-points, 560-point k-mesh for the density of states, spin-polarised): 2.1 to 6.4 min each on 16 vCPUs (Intel Xeon).", "Of these, the runs added for the analysis of the shells (methods run: r²SCAN+U+rVV10) used 1.7 vCPU-hours.", "Of these, the runs added for the analysis of the band edges (methods run: r²SCAN+U+rVV10) used 33 vCPU-minutes.", "A calculation may also rest on runs that weren't added for it."]}}